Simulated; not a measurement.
{"formula": "Pu(HF2)F2", "space_group": "Cmcm", "property": "refractive index and optical absorption", "method": {"name": "r²SCAN by independent particles, moved to HSE06's gap, without excitons, local fields, phonons or spin–orbit coupling", "program": "dft", "known_error": "We have no test on magnets, and in our tests on 54 other crystals with direct gaps over 1.2 eV, it missed the refractive index measured below the gap by 3% on average."}, "notes": ["Spin–orbit coupling, which is left out, splits a partly filled f shell, and may change the gap and this spectrum markedly.", "The onsets share the error of HSE06's gap. We have no test on such magnets, and in our tests on four magnetic dioxides of actinides HSE06 missed the measured gap by 0.3 eV on average.", "Coordinates of k are in the reciprocal axes of the conventional cell.", "The remaining notes are on the crystal's structure and ground state.", "A partly filled 5f shell has several states in r²SCAN, and a calculation can end in one that is up to 0.1 eV per atom above the lowest, with another gap and another ranking of the magnetic orders.", "r²SCAN puts the filled 5f levels of plutonium too high and the empty ones too low, so the real gap may be much wider than r²SCAN's, as it was by 1.5 to 2 eV in our tests of three dioxides.", "r²SCAN can choose the wrong magnetic order, or give one to a crystal that really has none."], "caution": "Some of these results are doubtful; see the notes after them.", "values": {"refractive_index_at_long_wavelengths": 1.51, "electronic_permittivity": 2.28, "refractive_index_at_589_nm": 1.52, "refractive_index_at_589_nm_by_polarisation": {"along a": 1.52, "along b": 1.52, "along c": 1.51}, "birefringence_at_long_wavelengths": 0.014, "birefringence_at_589_nm": 0.013, "abbe_number": 66, "onset_of_direct_absorption_at_1_per_μm_eV": 3.54, "onset_above_band_gap_eV": 0.0, "onset_of_direct_absorption_at_10_per_μm_eV": 7.6, "direct_absorption_at_589_nm_per_μm": 0, "efficiency_of_an_ideal_solar_cell_0.5_μm_thick_by_direct_absorption_percent": 0.6}, "structure": {"cell": {"a": 3.835, "b": 12.62, "c": 6.905}, "sites": [["Pu", "4c", 0, 0.2179, 0.25], ["H", "4c", 0, 0.9483, 0.25], ["F", "4c", 0, 0.0367, 0.25], ["F", "4c", 0, 0.8572, 0.25], ["F", "8f", 0, 0.318, 0.5533]], "relaxed_in": "r²SCAN", "starting_structure": "a calculated one from the Alexandria database"}, "ground_state": {"method": "r²SCAN", "program": "dft", "energy_above_hull_meV_per_atom": 54, "magnetic_order": "antiferromagnetic"}, "notes_on_the_results": {"notes": ["Every transition is moved up by 2.80 eV, which makes the least direct gap 3.54 eV, as in HSE06. That is also its band gap.", "The transition across r²SCAN's least direct gap, at the zone-boundary point k = (0.5, 0.5, 0.5), is forbidden or nearly so: its Kane energy 2|p|²/m is under 0.01 eV. No transition at that point up to 3.0 eV higher has a mean Kane energy of 1 eV.", "Some polarisation reaches 1 per μm at 3.54 eV, and each has done so by 7.14 eV. But they don't all reach it at once until 7.34 eV. By axis, it is first reached at 3.54 eV along a, 7.14 eV along b and 3.65 eV along c.", "Up to 11 eV, the mean ε₂, smoothed by 0.1 eV, has peaks of 0.83 at 7.9 eV, 1.3 at 9.2 eV and 0.85 at 9.9 eV.", "The shift exceeds the gap that it corrects, so the strength of the absorption near the edge is uncertain. Where that absorption is strong, the index is uncertain too, even at long wavelengths. In a magnet one shift for all transitions is crude, and those within an ion's own shell, which colour many such crystals, are missing. With Pu, spin–orbit coupling could lower the edge by anything from almost nothing to about 1.2 eV, and no value from this spectrum is corrected for that. If p, d or f levels of Pu form a band edge, spin–orbit coupling mixes them, which can brighten a weak or forbidden transition, though not one that parity forbids, and can shrink the spread between polarisations. r²SCAN misplaces the f levels of Pu, so the transitions from or to them are unreliable.", "The remaining notes are on the crystal's structure and ground state.", "The crystal's relaxation began in space group P2_1/m with 12 atoms in the primitive cell, and ended within 0.03 Å of the higher symmetry of space group Cmcm.", "The ground state's moments on plutonium are the spins alone, without the orbital moments that spin–orbit coupling brings. The real moments on plutonium, and their order, may be quite different, or they may vanish."]}, "run_times": {"this_property": ["HSE06 single point with band energies, 2 runs (12 atoms, 48 k-points, bands at 7 k-points, spin-polarised): 2.9 to 3.5 min each on 16 vCPUs.", "PBEsol+U single point, 2 runs (12 atoms, 20 k-points, spin-polarised): 15 to 19 s each on 4 vCPUs (Intel Xeon).", "PBEsol+U search for the lowest filling of the orbitals (12 atoms, 20 k-points, spin-polarised, light settings): 42 s on 4 vCPUs (Intel Xeon).", "r²SCAN single point with independent-particle optics, 2 runs (12 atoms, 240 k-points, spin-polarised): 96 s (1 k-point for the optics, 40 empty bands) and 13 min (61 empty bands, k·p interpolation between the k-points) on 16 vCPUs (Intel Xeon).", "Together these used 5.8 vCPU-hours."]}}